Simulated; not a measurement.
{"film": "amorphous In–Ga–Zn oxide (In:Ga:Zn = 1:3:6)", "defect": "an oxygen vacancy", "method": "Plane-wave PAW DFT in VASP 6.6.1, with the potentials In_d, Ga_d_GW, Zn, O and H, at 450 eV, in a periodic amorphous cell of about 72 metal atoms, made self-consistent at the one k-point (¼, ¼, ¼). Each run begins with a rough one in PBEsol, which in a charged cell gives a BRMIX warning, as it starts from neutral atoms. Every run is a single point at a structure that r²SCAN relaxed in our DFT code, in a cell that a learned potential had quenched. A defect's structure is a minimum from a search about one site. It needn't be the lowest there, nor its charge the stable one. The cell has one defect for about 100 O, and a uniform background cancels any charge. Its O are matched to the perfect film's by the least movement, which also names any vacant site, and a distance from the defect is from the nearest of that site and its H. The O K edge is the absorption of X-rays by one O's 1s electron, in the dipole approximation, as the mean of three polarisations. The cell is made self-consistent, without spin, with a whole 1s electron or half of one taken from that O and from the cell, in the meta-GGA r²SCAN or LAK. With that density held, the empty levels are found at four special k-points. A line's energy is its level, plus the cost in total energy of the whole hole in the same functional, plus one constant for each method, which puts crystalline ZnO's highest peak at 537.6 eV, the median of seven published spectra, which span 1.1 eV. Lines are Gaussians, 1 eV wide at half height, and there are no vibrations or excitations of a second electron. Everything is for 528 to 548 eV. The edge is where the cross-section first reaches 0.25 Mb, the mean energy is weighted by it, and a peak is a maximum that stands out by 3% of the highest. An initial-state shift is the depth of r²SCAN's 1s level with no hole, less the mean in the perfect cell. For that, the levels of the half of the atoms that lie furthest from the defect are aligned with the perfect cell's. The O is the hydroxyl's, or at a vacancy the one within 4 Å whose level the vacancy changes most, up or down. It's compared with the O at the same site of the perfect film. A film's spectrum would be the mean over all its O. The initial-state shifts aren't corrected for the charged defect's periodic images or background. In, Ga and Zn count as bonded to O within 2.65, 2.35 and 2.5 Å, and to H within 2.45, 2.2 and 2.25, and H to O within 1.3.", "film's_making": "The film is modelled by 8 cubic, periodic and stoichiometric cells of 154 atoms, with no surface and no hydrogen of their own. A learned potential cooled each from a melt, at 10 K/ps from 1,900 to 700 K, at no pressure. r²SCAN relaxed the cells to zero pressure, though a cube keeps a shear stress of about 1 GPa, and aged them: it put a vacancy (neutral, and +2) or a proton at each O, or a hydride beside each metal atom, relaxed, undid that and relaxed again, and kept any form that was over 0.04 eV lower with no O–O or metal–metal bond. A wider search can still find lower ones. A sputtered or ALD film isn't made so, and its structure may differ.", "known_errors": "At three sites in r²SCAN with a whole hole, a 3×3×3 mesh in place of the four k-points changed the cross-section by 1% on average, and moved the edge and peaks by at most 0.1 eV, though a faint peak can come or go. No larger cell was tried, and no second code has repeated a spectrum.", "lab_check": "Six measured peaks of crystalline β-Ga₂O₃, In₂O₃ and Mg(OH)₂ were compared with our nearest ones. On the scale that we had fixed beforehand, from the highest peaks of ZnO and MgO, r²SCAN's with a whole hole were 1.0 eV off on average, or 30% of the peaks' spacing, which misses our bar of 15%. That matched different peaks of MgO, so after seeing the spectra we set the scale here on ZnO alone. On it the miss is 0.5 eV (15%) with a whole hole in either functional, which is no fresh test. Half a hole does as well on the oxides, but gives no separate first peak in the hydroxide. The heights weren't checked, and we found no measured spectrum of a film like these or of a defect.", "series": "O K edges: oxygen vacancies in amorphous In–Ga–Zn oxide (In:Ga:Zn = 1:3:6)", "cell": {"name": "cell 2, site 80", "atoms_with_no_defect": "In7 Ga21 Zn42 O84", "side_Å": 12.38, "film's_density_g/cm³": 5.44}, "charge": "+2", "metals_about_the_vacant_site_in_the_perfect_film": "InZn3", "atoms_within_4_Å_of_the_defect_or_described_below,_by_their_numbers_in_this_cell,_xyz_in_Å": "the vacant site: 0.00 0.00 0.00; O 83: 0.18 1.49 -0.27; Zn 69: 1.61 1.20 0.98; In 3: 0.72 0.85 -2.16; O 108: -0.79 -1.76 1.61; O 84: 1.12 -1.16 -1.98; Zn 43: 0.63 -2.56 -0.82; O 142: 1.93 -0.43 1.99; Ga 7: -0.87 2.85 0.50; Zn 40: -2.54 -0.92 1.38; Zn 37: -2.60 1.31 -1.24; O 104: -3.18 -0.51 -0.42; O 101: -1.39 1.13 -2.74; Zn 65: 0.40 -1.34 3.00; O 113: -1.41 2.20 2.10; Zn 38: -2.36 -1.90 -1.49; O 126: -1.15 -3.29 -0.68; Ga 13: 2.68 -2.01 1.37; O 87: 1.42 2.26 2.70; O 125: 3.26 2.03 0.29; O 133: 1.98 -3.30 0.26; Ga 27: -1.47 -3.40 1.16; O 139: 2.89 1.07 -2.43; O 134: -2.44 3.07 -0.41", "O": "atom 84", "is": "the most changed O within 4 Å", "neighbours_(and_how_many_O_each_metal_has)": "Ga at 1.84 Å (4 O), Zn at 1.89 Å (3 O), In at 2.06 Å (5 O)", "from_the_defect_Å": 2.56, "in_the_perfect_film": "Ga at 1.78 Å (4 O), Zn at 1.91 Å (4 O), In at 2.08 Å (6 O)", "moved_from_there_Å": 0.26, "initial-state_shift_in_r²SCAN_eV": 0.25, "of_which_the_change_from_the_perfect_film_eV": 0.7, "absorption_in_the_perfect_film": {"cross-section_in_Mb_at_every_0.5_eV_from_528_eV": {"r²SCAN, whole hole": "0.00 0.00 0.00 0.00 0.00 0.01 0.03 0.08 0.23 0.45 0.67 0.83 0.85 0.81 0.82 0.82 0.77 0.80 0.79 0.80 0.74 0.60 0.51 0.51 0.53 0.56 0.59 0.55 0.49 0.46 0.43 0.39 0.38 0.36 0.34 0.31 0.31 0.33 0.34 0.39 0.42", "r²SCAN, half a hole": "0.00 0.00 0.00 0.00 0.01 0.03 0.06 0.14 0.26 0.40 0.57 0.71 0.74 0.80 0.86 0.83 0.86 0.96 1.02 0.97 0.87 0.74 0.66 0.65 0.66 0.72 0.73 0.67 0.61 0.58 0.54 0.50 0.47 0.43 0.38 0.35 0.36 0.37 0.41 0.46 0.46", "LAK, whole hole": "0.00 0.00 0.00 0.00 0.00 0.01 0.03 0.09 0.25 0.48 0.70 0.84 0.84 0.80 0.82 0.79 0.75 0.78 0.77 0.77 0.71 0.56 0.48 0.49 0.51 0.53 0.55 0.51 0.46 0.45 0.42 0.38 0.38 0.36 0.33 0.31 0.31 0.32 0.33 0.38 0.41"}, "peaks_in_eV_(and_Mb)": {"r²SCAN, whole hole": "533.8 (0.86), 541.0 (0.59)", "r²SCAN, half a hole": "537.0 (1.02), 540.8 (0.74)", "LAK, whole hole": "533.7 (0.86), 536.5 (0.78), 541.0 (0.55)"}, "edge_eV": {"r²SCAN, whole hole": 532.06, "r²SCAN, half a hole": 531.97, "LAK, whole hole": 531.99}, "mean_energy_eV": {"r²SCAN, whole hole": 538.74, "r²SCAN, half a hole": 539.02, "LAK, whole hole": 538.67}}, "absorption_with_the_defect": {"cross-section_in_Mb_at_every_0.5_eV_from_528_eV": {"r²SCAN, whole hole": "0.00 0.00 0.00 0.00 0.00 0.00 0.01 0.04 0.14 0.39 0.76 1.07 1.15 1.07 0.90 0.76 0.72 0.73 0.79 0.77 0.64 0.56 0.55 0.53 0.48 0.44 0.45 0.49 0.49 0.49 0.48 0.41 0.35 0.33 0.33 0.32 0.30 0.29 0.30 0.33 0.36", "r²SCAN, half a hole": "0.00 0.00 0.00 0.00 0.00 0.01 0.03 0.08 0.19 0.36 0.61 0.87 1.00 1.01 0.94 0.91 0.92 1.02 1.12 0.95 0.71 0.66 0.71 0.69 0.61 0.57 0.61 0.62 0.62 0.62 0.58 0.49 0.43 0.41 0.38 0.35 0.32 0.33 0.35 0.39 0.41", "LAK, whole hole": "0.00 0.00 0.00 0.00 0.00 0.00 0.01 0.05 0.16 0.44 0.82 1.11 1.14 1.02 0.85 0.73 0.69 0.70 0.76 0.74 0.62 0.55 0.53 0.50 0.46 0.42 0.43 0.48 0.47 0.46 0.45 0.39 0.34 0.32 0.33 0.31 0.29 0.28 0.29 0.32 0.35"}, "peaks_in_eV_(and_Mb)": {"r²SCAN, whole hole": "533.9 (1.15), 537.2 (0.80), 541.7 (0.50)", "r²SCAN, half a hole": "534.3 (1.02), 536.9 (1.12), 539.1 (0.72), 542.3 (0.63)", "LAK, whole hole": "533.8 (1.15), 537.2 (0.77), 541.6 (0.48)"}, "edge_eV": {"r²SCAN, whole hole": 532.26, "r²SCAN, half a hole": 532.21, "LAK, whole hole": 532.2}, "mean_energy_eV": {"r²SCAN, whole hole": 538.48, "r²SCAN, half a hole": 538.78, "LAK, whole hole": 538.39}}, "change_from_the_perfect_film_eV": {"edge": {"r²SCAN, whole hole": 0.2, "r²SCAN, half a hole": 0.24, "LAK, whole hole": 0.21}, "mean energy": {"r²SCAN, whole hole": -0.26, "r²SCAN, half a hole": -0.24, "LAK, whole hole": -0.27}}, "run_times": ["r²SCAN ground state, with core levels and field gradients, in VASP, 2 runs (153 to 154 atoms): 357 to 572 s each on 16 vCPUs (Intel Xeon).", "r²SCAN single point with a core hole, and its absorption at that density, in VASP, 2 runs (153 to 154 atoms): 1,205 to 1,308 s each on 16 vCPUs (Intel Xeon).", "r²SCAN single point with half a core hole, and its absorption at that density, in VASP, 2 runs (153 to 154 atoms): 989 to 1,475 s each on 16 vCPUs (AMD EPYC).", "LAK single point with a core hole, and its absorption at that density, in VASP, 2 runs (153 to 154 atoms): 1,422 to 1,639 s each on 16 vCPUs (Intel Xeon).", "LAK ground state, with core levels and field gradients, in VASP, 2 runs (153 to 154 atoms): 586 to 780 s each on 16 vCPUs (AMD EPYC)."]}